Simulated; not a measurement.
{"formula": "Mg5SnCl12", "space_group": "C2/m", "property": "electric field gradients and quadrupole couplings", "method": {"name": "r²SCAN+rVV10", "program": "dft", "known_error": "In our tests on 74 crystals, 83 quadrupole couplings of various elements lay typically 10% from the measured ones, and within 25% four times in five, though small ones can be far off."}, "notes": ["The gradients are for atoms at rest. Vzz is the tensor's principal value of largest size. A coupling is the size of eQVzz/h, for the isotope's tabulated quadrupole moment Q (Stone, IAEA, INDC(NDS)-0833, 2021). A site's number counts its element's sites in the structure's order.", "Spin–orbit coupling is left out, which can move the gradients at and beside Sn. In our tests it moved some heavy elements' by next to nothing, and Bi's in Bi₂Se₃ by over half.", "The remaining notes are on the crystal's structure and ground state.", "The gap of a halide in r²SCAN+rVV10 is typically 25 to 35% too narrow, by our tests."], "structure": {"cell": {"a": 6.451, "b": 11.172, "c": 11.848, "beta": 100.45}, "sites": [["Mg", "2a", 0, 0, 0], ["Mg", "4g", 0, 0.3334, 0], ["Mg", "4h", 0, 0.1667, 0.5], ["Sn", "2d", 0, 0.5, 0.5], ["Cl", "4i", 0.1699, 0, 0.6242], ["Cl", "4i", 0.3726, 0, 0.1156], ["Cl", "8j", 0.1292, 0.1663, 0.8865], ["Cl", "8j", 0.2272, 0.3142, 0.6243]], "relaxed_in": "r²SCAN+rVV10", "starting_structure": "a calculated one from the Alexandria database"}, "values": {"sites": {"Mg1": {"Vzz_1e21_V_per_m2": 0.46, "asymmetry": 0.31, "isotope": "25Mg", "quadrupole_coupling_size_MHz": 2.19, "highest_NQR_line_MHz": 0.646}, "Mg2": {"Vzz_1e21_V_per_m2": 0.44, "asymmetry": 0.18, "isotope": "25Mg", "quadrupole_coupling_size_MHz": 2.13, "highest_NQR_line_MHz": 0.635}, "Mg3": {"Vzz_1e21_V_per_m2": -0.048, "asymmetry": 0.04, "isotope": "25Mg", "quadrupole_coupling_size_MHz": 0.23, "highest_NQR_line_MHz": 0.069}, "Sn": {"Vzz_1e21_V_per_m2": 3.36, "asymmetry": 0.01}, "Cl1": {"Vzz_1e21_V_per_m2": -2.26, "asymmetry": 0.13, "Vzz_axis": "at 48° to its shortest bond (to Mg)", "isotope": "35Cl", "quadrupole_coupling_size_MHz": 4.47, "highest_NQR_line_MHz": 2.24}, "Cl2": {"Vzz_1e21_V_per_m2": -3.04, "asymmetry": 0.0, "Vzz_axis": "at 59° to its shortest bond (to Mg)", "isotope": "35Cl", "quadrupole_coupling_size_MHz": 6.02, "highest_NQR_line_MHz": 3.01}, "Cl3": {"Vzz_1e21_V_per_m2": -3.63, "asymmetry": 0.0, "Vzz_axis": "at 59° to its shortest bond (to Mg)", "isotope": "35Cl", "quadrupole_coupling_size_MHz": 7.17, "highest_NQR_line_MHz": 3.58}, "Cl4": {"Vzz_1e21_V_per_m2": -2.25, "asymmetry": 0.13, "Vzz_axis": "at 48° to its shortest bond (to Mg)", "isotope": "35Cl", "quadrupole_coupling_size_MHz": 4.44, "highest_NQR_line_MHz": 2.23}}}, "ground_state": {"method": "r²SCAN+rVV10", "program": "dft", "energy_above_hull_meV_per_atom": 35, "magnetic_order": "none"}, "notes_on_the_results": {"notes": ["By Löwdin's projections, Cl1's p orbital along the axis of Vzz holds 1.92 electrons, and the two across it 1.85 each on average; Cl2's p orbital along the axis of Vzz holds 1.94 electrons, and the two across it 1.90 each on average; Cl3's p orbital along the axis of Vzz holds 1.94 electrons, and the two across it 1.90 each on average. These counts move charge from anions to cations, so they compare only between sites with like neighbours, and to about 0.03 electron. In our tests an imbalance of under 0.2 electron followed the gradient poorly."]}, "run_times": {"this_property": ["r²SCAN+rVV10 single point with electric field gradients (18 atoms, 108 k-points): 14 s on 16 vCPUs (Intel Xeon).", "r²SCAN+rVV10 single point (18 atoms, 108 k-points): 20 s on 16 vCPUs (Intel Xeon).", "Together these used 9.1 vCPU-minutes."]}}